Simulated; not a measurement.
{"step": "Si–H → bare Si + H on a nearby anion", "site": "a dangling bond on Si, backed by two Si and one O", "place": "0.5 Å into the Si from interface 4, the lower (001) face of Si under SiO₂", "stack": "HfO₂/SiO₂ on Si(001)", "series": ["H that leaves one passivated site, to end on a nearby anion (at H114, a dangling bond on Si, backed by two Si and one O) in a stack of HfO₂/SiO₂ on Si(001), by the charge", "the step X–H → bare X + H on a nearby anion (X is the site's own atom), at the dangling bonds in a stack of HfO₂/SiO₂ on Si(001)", "X–H → bare X + H on a nearby anion (X is the site's own atom), at the dangling bond that H114 leaves in a stack of HfO₂/SiO₂ on Si(001), and in stacks of the same bonding, by the channel's share of Ge"], "model": "The clean cell has 289 atoms and is 10.9 × 10.9 Å in the plane. It repeats 16 Å of Si, 6 Å of amorphous SiO₂, 10 Å of amorphous HfO₂ and 6 Å of amorphous SiO₂, with no vacuum. The cell is a periodic stack of 16 Å of Si(001), at its own r²SCAN lattice in the plane, and 10 Å of amorphous HfO₂, of about 9.5 g/cm³, with 6 Å of amorphous SiO₂ between them on each side. The channel's two faces have 24 Si–O and 4 Si–H bonds, and 2 Si–Si between their own atoms. The film has just enough oxygen to close every shell. The learned potentials NEP89 and PET-MAD melted the film and cooled it over about 160 ps, with restraints that kept the faces' chosen bonds, the layers and a small dipole, and kept it from crystallising. It was chosen from several such quenches for a clean gap and a weak field in the channel, in r²SCAN. r²SCAN made and undid 24 defects in it, to let it settle, and relaxed its atoms and its period. A real interface has many local structures, and this is only one model.", "method": "Plane-wave PAW DFT in our DFT code, with waves that fade out about a cutoff of 510 eV and end at 561, the one k-point (¼, ¼, ¼) and 0.01 eV of Gaussian smearing. A model of springs sketched routes for this step, with its possible partners and the sides from which they meet. A learned potential followed those, and proposed 3 routes. The meta-GGA r²SCAN took a single point at each one's top, and relaxed the ends of each, with all atoms free in a fixed lattice. It ran a climbing-image nudged elastic band of five inner images on 1 of them. The screened hybrid HSE06 then relaxed that route's ends and band again. The values in the double range-separated hybrid HISS are single points on HSE06's structures. The values in the GGA RPBE are single points on r²SCAN's structures. The periodic images of each stage's fitted dipole are removed by this study's own model of layered dielectrics. Every functional's start, top and end were solved with a search for lower electronic states. This is one step at one site of one model, and another mechanism can be lower. The energies have no vibrations, tunnelling or temperature.", "known_errors": "Against 10 measured activation energies of H₂'s reaction with dangling bonds and of the H's loss, with zero-point terms, HSE06 was 0.35 eV off on average (16% of their size). That missed our marks, but beat predicting no change between like cases. The others' mean misses were: HISS 0.36 eV (17%), r²SCAN 0.39 eV (18%). At the Si and Ge of a channel, its barriers counted from H₂ in the gas were on average 0.33 eV too low (21%), and its energies to free an H atom 0.48 eV too high (18%). Some of the measured barriers count from H₂ dissolved in the oxide, which could move that first error by 0.1 eV (6%) either way. Those are all in Si, SiGe, SiC or SiO₂, and no other material's, passivant's or step's energy was checked. In 162 cases drawn at random, a wider search from another seed found a top over 0.1 eV lower in r²SCAN for 11, by up to 1.05 eV (65% of its barrier). In 124 cases, VASP's r²SCAN barrier on the same structures differed by 0.01 eV on average (0.9%).", "notes": ["In r²SCAN the end lies under 0.03 eV below the top, and so is hardly a minimum.", "In r²SCAN another route's end, with the products placed otherwise, lies 0.60 eV under this one's, so the barrier from there is that much higher.", "In RPBE the top's final energy lies 0.01 eV under an end's, which stands for it."], "conventions": "The reaction energy is the end's less the start's. Each is this route's own local minimum, with the reactants or the products side by side, and their lowest form can lie well under it. Atoms keep their numbers in the clean stack, but for added ones and the site's own H, which follow those, and z runs across the layers. Each near atom is given in one periodic image, so a bond may cross the cell's edge. An IAO charge is an atom's charge in our DFT code's intrinsic atomic orbitals.", "bonds_in_HSE06": {"broken": ["Si4–H290"], "formed": ["O115–H290"]}, "barrier_eV": {"HSE06": 2.64, "HISS": 2.93, "r²SCAN": 2.64, "RPBE": 2.34}, "reverse_barrier_eV": {"HSE06": 0.05, "HISS": 0.09, "r²SCAN": 0.01, "RPBE": 0.0}, "reaction_energy_eV": {"HSE06": 2.6, "HISS": 2.84, "r²SCAN": 2.63, "RPBE": 2.34}, "agreement_of_the_functionals": {"spread_of_the_barrier": "0.59 eV, or 22% of HSE06's barrier", "all_give_the_reaction_energy_one_sign": true}, "paths": {"HSE06": {"distance_along_it_angstrom": [0.0, 0.44, 0.96, 1.52, 1.98, 2.47, 2.94], "uncorrected_energy_eV": [0.0, 0.01, 0.13, 0.54, 1.59, 2.65, 2.61], "lengths_angstrom": {"Si4–H290": [1.49, 1.49, 1.49, 1.53, 1.77, 2.24, 2.55], "O115–H290": [3.12, 3.02, 2.72, 2.27, 1.76, 1.15, 1.03]}}, "r²SCAN": {"distance_along_it_angstrom": [0.0, 0.49, 0.94, 1.43, 1.97, 2.44, 2.64], "uncorrected_energy_eV": [0.0, 0.03, 0.15, 0.54, 1.88, 2.65, 2.64], "lengths_angstrom": {"Si4–H290": [1.49, 1.49, 1.49, 1.53, 1.87, 2.34, 2.47], "O115–H290": [3.11, 2.96, 2.68, 2.27, 1.66, 1.11, 1.06]}}}, "hydrogen's_vibrations_in_r²SCAN": {"moving_atoms_with_all_others_held": ["H290"], "harmonic_modes_per_cm": {"start": [647, 738, 2143], "top": [850, 1002, 1276], "end": [782, 1249, 1928]}, "note": "The top's unstable mode needs atoms that are held here, so it isn't among these, and the top's zero-point term keeps a mode too many.", "zero_point_energy_to_add_eV": {"barrier": {"H": -0.025, "D": -0.017}, "reverse_barrier": {"H": -0.051, "D": -0.036}, "reaction_energy": {"H": 0.027, "D": 0.019}}}, "rates": {"about": "Estimates as (kT/h) exp(−barrier/kT), with any zero-point term above, and with no entropy or tunnelling. They are for atoms that already lie as at that end, so the supply of a reactant isn't in them. A barrier under 0.15 eV has none, nor has a path with no top between its ends, or an end that is held or that lies over a dip. The isotope ratio is from the harmonic partition functions of the modes above. An error of 0.1 eV is a factor of 18 at 125 °C, and of 6 at 400 °C.", "forward at 125 °C": {"log10_per_second": {"HSE06": -20.2, "HISS": -23.9, "r²SCAN": -20.2, "RPBE": -16.4}, "spread_in_decades": 7.5, "rate_over_that_with_D_for_every_moving_H": 1.3}, "forward at 400 °C": {"log10_per_second": {"HSE06": -6.4, "HISS": -8.6, "r²SCAN": -6.4, "RPBE": -4.2}, "spread_in_decades": 4.4, "rate_over_that_with_D_for_every_moving_H": 1.2}}, "electrons_in_HSE06": {"gap of Si, eV": 1.13, "start": {"iao_charges": {"H290": -0.11, "Si4": 0.7, "O115": -0.9}}, "top": {"iao_charges": {"H290": 0.27, "Si4": 0.27, "O115": -0.76}, "localised orbitals over the valence edge of Si": [{"eV": -0.27, "spin": "both", "filling": 1.0, "largest_shares": {"Si4": 0.24, "H290": 0.16, "Si10": 0.08, "Si15": 0.07}}]}, "end": {"iao_charges": {"H290": 0.36, "Si4": 0.18, "O115": -0.74}, "localised orbitals over the valence edge of Si": [{"eV": 0.05, "spin": "both", "filling": 1.0, "largest_shares": {"Si4": 0.33, "H290": 0.12, "Si10": 0.09, "Si15": 0.08}}]}}, "ends_in_HSE06": {"start": [{"atom": "H290", "bonds_angstrom": {"Si4": 1.487}}, {"atom": "Si4", "bonds_angstrom": {"H290": 1.487, "O110": 1.635, "Si10": 2.337, "Si15": 2.347}, "bond_angles_degrees": [104.0, 104.0, 108.7, 111.7, 113.5, 114.0]}, {"atom": "O115", "bonds_angstrom": {"Si185": 1.605, "Si5": 1.643}, "bond_angles_degrees": [140.6]}], "end": [{"atom": "H290", "bonds_angstrom": {"O115": 1.026}}, {"atom": "Si4", "bonds_angstrom": {"O110": 1.707, "Si10": 2.374, "Si15": 2.376}, "bond_angles_degrees": [96.1, 96.3, 105.1]}, {"atom": "O115", "bonds_angstrom": {"H290": 1.026, "Si185": 1.706, "Si5": 1.832}, "bond_angles_degrees": [111.6, 111.9, 131.4]}]}, "near_atoms_in_HSE06_angstrom": {"start": {"H290": [-1.18, -1.08, -0.21], "O115": [1.14, 1.0, -0.3], "Si4": [-1.83, -1.65, 1.0], "Si185": [0.8, 1.46, -1.81], "Si5": [1.57, 1.64, 1.15], "O152": [-0.81, 1.78, -1.85], "O199": [1.25, 0.29, -2.82], "Si14": [2.55, -0.14, 2.28], "Si13": [-0.26, 2.62, 2.23], "Si15": [-0.3, -2.85, 2.32], "O161": [1.78, 2.72, -2.1], "Si10": [-3.11, -0.11, 2.19], "O110": [-2.92, -2.78, 0.53], "O108": [2.38, -2.93, 0.79], "Si8": [3.53, -1.78, 0.84], "O118": [3.79, -1.46, -0.76], "Si18": [-1.67, 1.22, 3.55], "Si7": [1.26, -4.07, 1.07], "Si6": [3.24, 3.41, 1.19], "H116": [3.72, 3.83, -0.14], "Si3": [-3.93, -3.99, 0.94], "Si20": [-1.59, -4.25, 3.7], "Si19": [-4.41, -1.52, 3.57]}, "top, those over 0.1 Å from the start": {"H290": [0.0, 0.0, 0.0], "O115": [0.81, 0.78, -0.24], "Si4": [-1.53, -1.4, 0.85], "Si185": [0.71, 1.38, -1.82], "O161": [1.8, 2.57, -1.94], "Si10": [-3.0, -0.1, 2.17], "O110": [-2.66, -2.59, 0.4], "Si3": [-3.69, -3.77, 0.87]}, "end, those over 0.1 Å from the start": {"H290": [0.22, 0.13, -0.06], "O115": [0.92, 0.85, -0.28], "Si4": [-1.59, -1.46, 0.79], "O161": [1.83, 2.62, -1.96], "Si10": [-3.02, -0.14, 2.16], "O110": [-2.75, -2.66, 0.42], "Si3": [-3.76, -3.84, 0.89]}}, "run_times": ["r²SCAN relaxation in our DFT code (289 atoms): 156 s on 16 vCPUs (AMD EPYC).", "r²SCAN single point with a search for lower states in our DFT code, 4 runs (289 atoms): 184 to 422 s each on 32 vCPUs (AMD EPYC).", "sketches of the reaction's routes from a model of springs: 3 s on 2 vCPUs (AMD EPYC).", "searches for saddles and their ends with a learned potential, and not DFT (289 atoms): 14 s on one shared H100.", "r²SCAN single point in our DFT code, 3 runs (289 atoms): 67 to 80 s each on 16 vCPUs (AMD EPYC).", "r²SCAN relaxation of a reaction's end in our DFT code, 6 runs (289 atoms): 105 to 173 s each on 16 vCPUs (AMD EPYC).", "r²SCAN elastic band in our DFT code (289 atoms): 675 s on 32 vCPUs (AMD EPYC).", "HSE06 relaxation in our DFT code (289 atoms): 481 s on 32 vCPUs (AMD EPYC).", "HSE06 single point with a search for lower states in our DFT code, 2 runs (289 atoms): 74 to 76 s each on one H100.", "HSE06 relaxation of a reaction's end in our DFT code, 2 runs (289 atoms): 219 to 497 s each on 32 vCPUs (AMD EPYC, Intel Xeon).", "HSE06 elastic band in our DFT code (289 atoms): 134 s on one H200.", "HSE06 single point with a search for lower states in our DFT code, 2 runs (289 atoms): 73 s each on one H200.", "HISS single point with a search for lower states in our DFT code, 4 runs (289 atoms): 99 to 111 s each on one H200.", "RPBE single point with a search for lower states in our DFT code, 4 runs (289 atoms): 80 to 114 s each on 32 vCPUs (AMD EPYC).", "r²SCAN displacements of hydrogen in our DFT code, 3 runs (289 atoms): 260 to 311 s each on 16 vCPUs (AMD EPYC)."]}